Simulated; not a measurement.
{"material": "amorphous Ge₂₇Se₅₇S₁₆", "family": "infrared chalcogenide glasses", "design": {"base": "Se", "second": "S", "second_percent": 16, "third": "Ge", "third_percent": 27, "fourth": null, "fourth_percent": 0}, "nominal_atomic_percent": {"Ge": 27.0, "S": 16.0, "Se": 57.0}, "method": "One cell of this glass, which learned potentials quenched from the melt and DFT then relaxed. One cell's values scatter about the glass's. The melts were cooled under a load, which was chosen to bring six trial glasses near their measured densities. So fast a quench leaves more disorder than a real glass has, and the composition may really crystallise or unmix. VASP then calculated the cells in r²SCAN+rVV10 at one k-point, without spin. A cell counts as relaxed if no force is over 0.15 eV/Å. A learned potential proposes how the ions follow a strain or a field, and directions in which it slides are pinned. That can leave one cell's modulus a fifth too high. The moduli are Voigt's averages, an upper bound. Neighbours are counted within 0.4 Å of the sum of their covalent radii but not across four-membered rings, and their means are over the atoms. The mean bond length averages each kind of bond's median. The formation energy is from the elements' crystals and molecules, whose runs had their own cutoff and k-meshes, with no correction. The electrons' responses are plain r²SCAN's. The spectrum is of independent electrons on a finer mesh, with the empty bands raised by HSE06's shift. Tauc's line is fitted where α is 100,000 to 400,000 per cm. The index is at 1550 nm, from that spectrum alone. The index leaves out the defects' absorption, below the Tauc gap or under 0.25 eV in r²SCAN. A nearly gapless cell's index can be a fifth from the others'.", "check_against_measurements": {"summary": "Against measurements on chalcogenide films and glasses, this method's mean error, and its root-mean-square error in a change, were: density 3% low and 4% (32 cases, and 1 with no value); Young's modulus 14% low and 20% (32 cases); index 7% high and 11% (18 cases); dielectric constant κ 4% high and 24% (8 cases, and 2 with no value); Tauc gap 22% low and 29% (27 cases). Over amorphous materials of all sorts, they were 1% high and 2% for 50 bond lengths, and 1% high and 13% for 53 coordination numbers. Between like materials the Tauc gap did no better than predicting no change. There were too few cases to judge dielectric constant κ. No formation energy or thermal conductivity was compared.", "properties": {"density": {"bar": "met", "least_change_taken_as_resolved": "10%"}, "Young's modulus": {"bar": "missed, with an error in a change of 20%, against a bar of 13% and 44% for predicting no change", "least_change_taken_as_resolved": "22%"}, "refractive index": {"bar": "missed, with an error in a change of 11%, against a bar of 3.5% and 22% for predicting no change", "least_change_taken_as_resolved": "13%"}, "mean bond length": {"bar": "missed, with an error in a change of 2.7% among films, against a bar of 2% and 22% for predicting no change", "least_change_taken_as_resolved": "4%"}, "mean coordination number": {"bar": "missed, with an error in a change of 13% (15% among films), against a bar of 10% and 69% for predicting no change", "least_change_taken_as_resolved": "17%"}}, "failed": {"Tauc gap, between like materials": "an error in a change of 29%, against a bar of 9% and 24% for predicting no change"}}, "atoms_in_the_cell": {"Ge": 27, "S": 16, "Se": 57}, "density_g_per_cm3": 3.84, "youngs_modulus_gpa": 16.602, "mean_coordination": 2.56, "mean_bond_length_angstrom": 2.336, "formation_energy_ev_per_atom": -0.177, "static_dielectric_constant": 7.394, "refractive_index": 2.36, "tauc_gap_ev": 1.858, "bulk_modulus_gpa": 12.186, "shear_modulus_gpa": 6.521, "electronic_dielectric_constant": 5.562, "hse06_gap_between_levels_at_gamma_ev": 1.809, "failures": [], "structure_from_the_learned_potential": {"cubic_cell_side_angstrom": 14.317, "positions_angstrom": {"Ge": [[11.041, 0.678, 7.344], [1.354, 0.572, 11.633], [14.1, 3.348, 13.132], [5.031, 9.55, 13.374], [1.607, 9.08, 12.158], [6.696, 12.312, 5.1], [4.331, 4.546, 3.061], [5.828, 6.693, 5.493], [5.844, 7.388, 1.892], [11.691, 2.966, 5.182], [12.235, 11.969, 8.114], [8.533, 7.574, 9.959], [5.844, 4.932, 9.1], [9.828, 10.278, 10.017], [3.434, 3.459, 11.216], [11.271, 13.714, 0.406], [2.949, 1.276, 3.117], [13.485, 6.832, 13.521], [5.26, 10.662, 2.384], [13.497, 5.294, 6.777], [2.632, 11.985, 10.131], [9.487, 0.679, 12.655], [8.688, 12.74, 7.986], [0.454, 0.54, 0.816], [13.429, 8.879, 1.95], [5.822, 1.11, 3.781], [6.898, 2.64, 11.663]], "S": [[8.867, 0.625, 7.75], [7.599, 3.076, 1.653], [4.279, 8.698, 2.745], [13.89, 2.578, 0.928], [4.85, 5.544, 1.162], [7.252, 0.584, 12.473], [13.414, 13.331, 14.298], [12.938, 3.893, 8.485], [0.733, 12.89, 10.879], [10.303, 12.932, 12.852], [8.736, 9.183, 8.414], [8.919, 12.318, 10.144], [5.14, 3.512, 12.689], [12.299, 14.077, 8.903], [2.09, 9.833, 10.098], [3.637, 4.951, 9.53]], "Se": [[0.707, 10.831, 13.506], [12.434, 12.033, 3.482], [10.378, 11.772, 6.613], [14.046, 11.651, 6.579], [0.909, 6.316, 0.782], [6.439, 12.274, 7.445], [3.674, 5.888, 4.865], [3.406, 7.866, 13.098], [1.176, 6.18, 7.597], [7.627, 10.722, 2.224], [4.692, 12.511, 11.26], [11.063, 3.131, 7.611], [12.195, 10.378, 9.844], [14.058, 6.745, 2.774], [5.774, 10.438, 11.273], [4.534, 11.975, 4.22], [8.145, 10.544, 4.489], [10.845, 4.746, 2.076], [6.362, 6.784, 10.506], [4.793, 0.634, 1.732], [3.994, 1.242, 5.266], [13.613, 1.724, 11.512], [12.262, 4.858, 13.008], [8.928, 3.823, 12.092], [9.978, 5.817, 9.37], [8.676, 4.855, 1.121], [3.075, 12.675, 7.877], [6.77, 4.976, 6.888], [1.076, 13.516, 7.061], [1.926, 4.379, 12.841], [10.154, 2.194, 10.927], [10.073, 4.454, 4.297], [7.775, 14.272, 4.259], [12.192, 9.738, 3.79], [6.576, 2.672, 9.33], [0.024, 7.471, 11.425], [11.594, 0.602, 5.031], [9.956, 6.162, 7.041], [2.501, 9.163, 6.09], [13.876, 3.772, 4.978], [2.377, 0.424, 13.767], [7.383, 6.864, 3.677], [4.504, 11.51, 0.325], [2.334, 3.456, 2.47], [6.855, 8.236, 14.224], [0.608, 8.463, 7.19], [10.41, 1.592, 0.313], [10.468, 12.624, 2.342], [4.09, 8.803, 7.865], [6.537, 3.458, 3.655], [9.334, 8.84, 11.824], [1.058, 14.206, 3.022], [5.903, 8.85, 6.42], [12.012, 8.453, 0.095], [3.037, 1.368, 10.168], [1.089, 10.126, 1.372], [12.027, 7.154, 6.517]]}}, "structure_relaxed_by_dft": {"cubic_cell_side_angstrom": 14.448, "positions_angstrom": {"Ge": [[10.893, 0.743, 7.248], [1.463, 0.648, 11.773], [14.351, 3.417, 13.232], [5.064, 9.666, 13.627], [1.697, 9.172, 12.301], [6.709, 12.456, 5.153], [4.427, 4.503, 3.258], [5.928, 6.631, 5.615], [5.8, 7.405, 2.02], [11.475, 2.997, 4.937], [12.306, 12.258, 8.085], [8.714, 7.704, 10.023], [6.038, 5.05, 9.345], [10.0, 10.437, 10.081], [3.626, 3.539, 11.369], [11.487, 13.868, 0.215], [2.899, 1.235, 3.243], [13.752, 6.882, 13.665], [5.269, 10.705, 2.501], [13.475, 5.18, 6.699], [2.686, 12.149, 10.324], [9.742, 0.73, 12.579], [8.691, 12.818, 8.06], [0.496, 0.59, 0.805], [13.588, 8.959, 1.937], [5.761, 1.23, 3.921], [7.276, 2.942, 12.372]], "S": [[8.767, 0.578, 7.859], [7.508, 3.065, 0.357], [4.263, 8.757, 2.883], [14.059, 2.622, 0.892], [4.735, 5.599, 1.327], [7.529, 0.667, 12.402], [13.654, 13.443, 14.41], [12.633, 3.833, 8.324], [0.79, 13.094, 11.032], [10.586, 13.105, 12.748], [8.996, 9.291, 8.45], [8.96, 12.422, 10.223], [5.174, 3.574, 12.972], [12.317, 14.413, 8.768], [2.17, 9.989, 10.255], [3.807, 5.095, 9.738]], "Se": [[0.781, 10.908, 13.652], [12.398, 12.16, 3.432], [10.421, 11.942, 6.637], [14.134, 11.931, 6.579], [0.989, 6.377, 0.858], [6.493, 12.208, 7.503], [3.744, 5.948, 5.0], [3.469, 7.959, 13.27], [1.137, 5.536, 7.652], [7.638, 10.788, 2.287], [4.74, 12.65, 11.489], [10.751, 3.19, 7.371], [12.356, 10.717, 9.875], [14.16, 6.808, 2.786], [5.784, 10.562, 11.507], [4.537, 12.018, 4.334], [8.197, 10.717, 4.547], [10.552, 4.829, 1.72], [6.531, 7.041, 10.611], [4.741, 0.584, 1.883], [3.888, 1.056, 5.397], [13.853, 1.791, 11.606], [12.514, 4.934, 13.12], [9.53, 3.999, 12.174], [10.06, 5.876, 9.348], [8.42, 5.002, 0.725], [3.057, 12.751, 8.019], [6.847, 4.953, 7.077], [1.078, 13.699, 7.283], [2.053, 4.409, 13.022], [10.431, 2.281, 10.867], [9.896, 4.49, 4.012], [7.709, 0.002, 4.365], [12.239, 9.848, 3.699], [6.882, 2.942, 9.856], [0.166, 7.517, 11.563], [11.339, 0.602, 4.911], [10.066, 6.305, 7.023], [2.443, 8.955, 6.764], [13.712, 3.699, 4.839], [2.458, 0.498, 13.923], [7.422, 6.92, 3.731], [4.496, 11.604, 0.452], [2.377, 3.468, 2.671], [6.847, 8.304, 0.047], [0.895, 7.87, 8.05], [10.645, 1.613, 0.151], [10.557, 12.747, 2.113], [4.371, 8.624, 8.181], [6.505, 3.454, 3.783], [9.568, 8.971, 11.881], [0.958, 14.362, 3.035], [5.988, 8.805, 6.534], [12.245, 8.526, 0.028], [3.172, 1.425, 10.33], [1.139, 10.168, 1.384], [12.202, 7.19, 6.537]]}}, "run_times": ["melt and quench on a learned NEP in LAMMPS, and an anneal on PET-MAD-S 1.6, 6 runs (100 atoms): 927 to 976 s each on 4 vCPUs (AMD EPYC).", "r²SCAN+rVV10 relaxation in VASP, 6 runs (100 atoms): 501 to 2,202 s each on 16 vCPUs (AMD EPYC, Intel Xeon).", "r²SCAN response to a field in VASP, 4 runs (100 atoms): 1,347 to 2,800 s each on 16 vCPUs (AMD EPYC).", "r²SCAN+rVV10 force constants in VASP, 4 runs (100 atoms): 714 to 1,052 s each on 16 vCPUs (AMD EPYC).", "r²SCAN+rVV10 elastic constants in VASP, 6 runs (100 atoms): 889 to 2,300 s each on 16 vCPUs (AMD EPYC, Intel Xeon).", "HSE06 levels in VASP, 4 runs (100 atoms): 203 to 416 s each on 16 vCPUs (AMD EPYC).", "r²SCAN optical spectrum in VASP, 4 runs (100 atoms): 730 to 1,051 s each on 16 vCPUs (AMD EPYC)."]}